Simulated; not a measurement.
{"formula": "Sr2CaMg", "space_group": "P4mm", "property": "Bader charges", "method": {"name": "r²SCAN, with Bader's analysis of the density", "program": "our DFT code", "known_error": "In our tests on over 100 crystals, our DFT code's and VASP's mean charges of an element differed by 0.01 e in the median, and by about 0.3 e at most, in perchlorates, where our DFT code's match a calculation with all the electrons."}, "notes": ["Sites are numbered by element in the order of the structure's list, and are given only where an element's atoms differ by 0.05 e or more.", "A Bader charge is not an oxidation state: in a salt it's usually smaller, and in an alloy it also counts how the atoms share the space.", "Our own script averages the atoms' charges, and gives any maximum of the density on a bond between two like atoms of a non-metal or metalloid to those atoms.", "Electrons between the atoms, as in an electride, count as an atom's unless the density has a maximum there."], "structure": {"cell": {"a": 4.15, "c": 10.137}, "sites": [["Sr", "1a", 0, 0, 0], ["Sr", "1b", 0.5, 0.5, 0.321], ["Ca", "1a", 0, 0, 0.6069], ["Mg", "1b", 0.5, 0.5, 0.7844]], "relaxed_in": "r²SCAN", "starting_structure": "a calculated one from the Alexandria database"}, "values": {"mean_charges_e": {"Sr": 0.69, "Ca": 0.47, "Mg": -1.85}, "charges_of_unlike_sites_e": {"Sr1": 0.93, "Sr2": 0.44}, "mean_basin_volumes_Å3": {"Sr": 38.7, "Ca": 35.8, "Mg": 61.3}}, "ground_state": {"method": "r²SCAN", "program": "our DFT code", "energy_above_hull_meV_per_atom": 38, "magnetic_order": "none"}, "run_times": {"this_property": ["Our DFT code, r²SCAN single point with Bader charges (4 atoms, 1,280 k-points): 23 s on 4 vCPUs (AMD EPYC)."]}}